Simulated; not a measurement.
{"guest": "In", "face": "tetragonal MoSi₂(110)", "about": "In in place of Si, from the face inwards. That bears on whether it gathers at the face of a growing film of MoSi2, or is buried in it. The face was cut from the crystal with a = 3.22, c = 7.87 Å, with Mo and Si outermost.", "method": "Plane-wave PAW DFT in VASP 6.6.1, with its usual datasets at 450 eV. rev-vdW-DF2 made the structures, from the proposals of the learned potential PET-MAD. RPBE, BEEF-vdW and r²SCAN+rVV10 are single points on those, with all lengths scaled to each one's own lattice. The face is an ideal one, in a small cell with no other defect, and energies are electronic unless they say otherwise. The slab is Mo18Si36, 11.4 Å thick with its lowest 18 atoms held, in a cell of 0.54 nm² by 24.9 Å. Its k-mesh is 3×3 for structures and 5×5 for energies, which are extrapolated from a Gaussian smearing of 0.2 eV, and have a dipole correction. The slab's runs have no spin, and each state was tested for a magnet from one start in rev-vdW-DF2. Against rev-vdW-DF2's, lengths are +0.5% in RPBE, +0.0% in BEEF-vdW, -0.5% in r²SCAN+rVV10. The guest is counted from InH3 less 3/2 H2, in the gas, and the atom that it replaces from solid Si, which needn't be in equilibrium with this compound.", "search": "One Si atom was replaced in each of 3 of its planes. At each site, PET-MAD relaxed 32 starts up to 1.5 Å off the site, and DFT the lowest one or two that stayed within 2.4 Å of it and left the other atoms on theirs. Any structure in which whole planes of the film had slid was set aside, even if lower, since these values are for the unfaulted film. The guest may be lower between the atoms, on top of the face, or where a neighbour has filled the site, none of which is sought here, and nor is any barrier.", "known_errors": ["Our check against measurements, mostly quoted ones, had only lone atoms in pure metals, with no halogen and only two on a lattice site. It added the interstitials' zero-point energies. For the deepest H's energy against the enthalpy of solution in the bulk, in 14 cases (H), rev-vdW-DF2 was off by a mean 0.11 eV (24% of their mean size), and by 21% in the changes between them, which met our mark. The first figure is 42% in RPBE, 52% in BEEF-vdW and 23% in r²SCAN+rVV10. For the face's state against the deepest, beside the enthalpy of segregation, in 15 cases (C, S, Si and H), rev-vdW-DF2 was off by a mean 0.29 eV (23% of their mean size), and by 56% in the changes between them, which missed our mark. The first figure is 25% in RPBE, 25% in BEEF-vdW and 30% in r²SCAN+rVV10. Those on a lattice site were off by 0.70 eV (50%) and 0.75 eV (79%), against measurements that we had marked beforehand as weak.", "In random samples, the differences between a case's states and tops moved by a mean 0.01 eV (1% of their mean size) and at most 0.10 eV, in 174 cases, with two more k-points each way in rev-vdW-DF2. Lone atoms' formation energies then moved by a mean 0.01 eV (1% of their mean size) and at most 0.14 eV, in 171 cases. The Bader charges' grid wasn't tested.", "Our DFT code, a second code with its own datasets, differed on the energies between states and tops by a mean 0.02 eV (1% of their mean size) and at most 0.14 eV, in 122 cases, and in r²SCAN+rVV10 by a mean 0.02 eV (1% of their mean size) and at most 0.15 eV, in 122 cases. It didn't repeat the formation energies.", "On lattice sites, a larger slab moved those differences in rev-vdW-DF2 by a mean 0.11 eV (13% of their mean size) and at most 0.53 eV, in 18 cases, and the formation energies by a mean 0.09 eV (5% of their mean size) and at most 0.59 eV, in 20 cases.", "Between the atoms, a larger slab moved those differences in rev-vdW-DF2 by a mean 0.08 eV (4% of their mean size) and at most 0.37 eV, in 9 cases, and the formation energies by a mean 0.05 eV (4% of their mean size) and at most 0.20 eV, in 9 cases.", "With three times the starts, on the same potential, 1 of 119 states and 1 of 15 tops were new or over 0.05 eV lower."], "sites": [{"site_under_the_outermost_atoms_Å": 0.0, "the_guest_lies": "beside or over the vacancy, rather than in it", "formation_energy_eV": {"rev-vdW-DF2": -1.73, "RPBE": -1.24, "BEEF-vdW": -1.59, "r²SCAN+rVV10": -1.65, "range": "0.49 eV, 32% of their mean size", "signs": "agree"}, "energy_over_that_at_4.5_Å_eV": {"rev-vdW-DF2": -1.94, "RPBE": -2.01, "BEEF-vdW": -2.12, "r²SCAN+rVV10": -1.95, "range": "0.18 eV, 9% of their mean size", "signs": "agree"}, "in_rev-vdW-DF2": {"move_off_the_site_Å": 0.94, "height_over_the_clean_face's_outermost_atoms_Å": 0.94, "nearest_neighbours_Å": {"Si": [2.75, 2.8, 2.8], "Mo": [2.89, 2.89, 2.92]}, "bader_charge_e": 0.16, "largest_move_of_a_film_atom_Å": 0.1, "it_and_its_neighbours_Å": "In 0.00 0.00 0.94; Si 1.28 -2.22 -0.08; Si -2.62 0.06 -0.05; Si 1.26 2.30 -0.05; Mo -1.38 -2.33 -0.08; Mo 2.71 0.03 -0.08; Mo -1.37 2.37 -0.08"}}, {"site_under_the_outermost_atoms_Å": 2.3, "the_guest_lies": "in the site", "formation_energy_eV": {"rev-vdW-DF2": 0.33, "RPBE": 0.89, "BEEF-vdW": 0.64, "r²SCAN+rVV10": 0.44, "range": "0.56 eV, 97% of their mean size", "signs": "agree"}, "energy_over_that_at_4.5_Å_eV": {"rev-vdW-DF2": 0.12, "RPBE": 0.12, "BEEF-vdW": 0.11, "r²SCAN+rVV10": 0.15, "range": "0.04 eV, 32% of their mean size", "signs": "agree"}, "in_rev-vdW-DF2": {"move_off_the_site_Å": 0.08, "height_over_the_clean_face's_outermost_atoms_Å": -2.2, "nearest_neighbours_Å": {"Si": [2.64, 2.67, 2.67, 2.73, 2.75, 3.15, 3.15], "Mo": [2.68, 2.71, 2.72, 2.72, 2.79]}, "bader_charge_e": 0.22, "largest_move_of_a_film_atom_Å": 0.22, "it_and_its_neighbours_Å": "In 0.00 0.00 -2.20; Si 1.32 -2.29 -2.20; Si 1.35 2.30 -2.24; Si -2.67 -0.02 -2.24; Mo -1.34 2.32 -2.26; Mo 0.72 -1.25 0.10; Mo 2.71 -0.04 -2.28; Mo -1.32 -2.37 -2.28; Si -0.66 1.14 -4.58; Si -0.70 1.21 0.18; Mo 0.69 -1.19 -4.62; Si -1.89 -1.20 0.02; Si 1.99 1.04 0.02"}}, {"site_under_the_outermost_atoms_Å": 4.5, "the_guest_lies": "in the site", "formation_energy_eV": {"rev-vdW-DF2": 0.21, "RPBE": 0.77, "BEEF-vdW": 0.53, "r²SCAN+rVV10": 0.3, "range": "0.56 eV, 124% of their mean size", "signs": "agree"}, "in_rev-vdW-DF2": {"move_off_the_site_Å": 0.07, "height_over_the_clean_face's_outermost_atoms_Å": -4.51, "nearest_neighbours_Å": {"Si": [2.66, 2.66, 2.66, 2.69, 2.71, 3.21, 3.21, 3.22, 3.22], "Mo": [2.68, 2.72, 2.72, 2.74, 2.76]}, "bader_charge_e": 0.22, "largest_move_of_a_film_atom_Å": 0.16, "it_and_its_neighbours_Å": "In 0.00 0.00 -4.51; Si 1.33 -2.30 -4.50; Si -2.66 -0.03 -4.51; Si 1.36 2.29 -4.51; Mo -1.34 2.32 -4.52; Si -0.66 1.14 -6.86; Si -0.66 1.14 -2.13; Mo -1.33 -2.37 -4.52; Mo 2.72 -0.04 -4.52; Mo 0.70 -1.21 -2.15; Mo 0.69 -1.20 -6.89; Si 1.99 1.08 -6.79; Si -1.93 -1.18 -6.79; Si -1.92 -1.19 -2.21; Si 1.99 1.07 -2.21"}}], "run_times": ["rev-vdW-DF2 single points on a crystal at several volumes in VASP, 2 runs (2 to 3 atoms): 395 to 444 s each on 16 vCPUs (AMD EPYC).", "RPBE single points on a crystal at several volumes in VASP, 2 runs (2 to 3 atoms): 23 to 72 s each on 16 vCPUs (AMD EPYC).", "BEEF-vdW single points on a crystal at several volumes in VASP, 2 runs (2 to 3 atoms): 395 to 454 s each on 16 vCPUs (AMD EPYC).", "r²SCAN+rVV10 single points on a crystal at several volumes in VASP, 2 runs (2 to 3 atoms): 367 to 568 s each on 16 vCPUs (AMD EPYC).", "a search with the learned potential PET-MAD, 4 runs (54 atoms): 42 to 54 s each on 16 vCPUs (AMD EPYC).", "rev-vdW-DF2 relaxation of a slab in VASP, with the learned potential PET-MAD choosing the steps, 5 runs (54 atoms): 353 to 671 s each on 16 vCPUs (AMD EPYC, Intel Xeon).", "rev-vdW-DF2 single point on a slab in VASP, with Bader's charges by critic2, 4 runs (54 atoms): 416 to 829 s each on 16 vCPUs (AMD EPYC, Intel Xeon).", "RPBE, BEEF-vdW and r²SCAN+rVV10 single points on a slab in VASP, 4 runs (54 atoms): 2,159 to 2,778 s each on 16 vCPUs (AMD EPYC, Intel Xeon).", "rev-vdW-DF2 test for spin in VASP, 4 runs (54 atoms): 1,283 to 5,185 s each on 16 vCPUs (AMD EPYC, Intel Xeon).", "rev-vdW-DF2 relaxation of a molecule, and its single points in four functionals, in VASP, 2 runs (2 to 4 atoms): 132 to 344 s each on 16 vCPUs (AMD EPYC)."]}